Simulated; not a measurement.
{"series": "Ions by the loss of OH2 from GaHₙ(OH2), in the gas", "what_changes": "the number of H ligands, n", "about": "These values are gathered from the members' own records, and the series may have further members that aren't given here. A pair of members is compared in the methods that have both. The methods disagree on it if two put it in opposite orders, each by more than any stated margin, and it's otherwise too close to tell if one is within that margin. Signs are counted likewise. A percentage is null where the mean size is within the margin. Agreement between methods doesn't show that they're right.", "quantities": [{"quantity": "the threshold at 0 K of dissociative ionisation, in eV", "methods_and_checks": ["A threshold is the least energy that an electron has to bring for the parts at rest, with no barrier or resonance calculated, and a negative one means that the step gives out energy. Single points in PySCF, in a triple-zeta basis with diffuse functions (quadruple zeta for CCSD(T)), on ωB97X-D3(BJ) structures, with a shared spin–orbit shift and, unless the value is vertical, zero-point energy. A member may never have been made. Each ion has the lowest form that any start reached. Other isomers weren't searched for, and may lie lower. The check that follows covers only the members that are marked as within it. On 16 measured thresholds of dissociative ionisation (of halomethanes, three hydrides and three carbonyls), ωB97M-V is off by a mean of 0.25 eV (2.1%), which passes the limit of 3% that was set beforehand, as do its trends."], "members": [{"member": "e⁻ + Ga(OH2) → Ga⁺ + H2O + 2 e⁻", "ωB97M-V": 6.09, "PBE0-D3(BJ)": 6.25, "r²SCAN-D4": 6.4, "B2GP-PLYP-D3(BJ)": 6.14, "CCSD(T)": 6.13}, {"member": "e⁻ + GaH(OH2) → GaH⁺ + H2O + 2 e⁻", "ωB97M-V": 8.71, "PBE0-D3(BJ)": 8.63, "r²SCAN-D4": 8.65, "B2GP-PLYP-D3(BJ)": 8.61, "CCSD(T)": 8.72}, {"member": "e⁻ + GaH2(OH2) → GaH2⁺ + H2O + 2 e⁻", "ωB97M-V": 7.33, "PBE0-D3(BJ)": 7.42, "r²SCAN-D4": 7.59, "B2GP-PLYP-D3(BJ)": 7.32, "CCSD(T)": 7.37}, {"member": "e⁻ + GaH3(OH2) → GaH3⁺ (as loosely held pieces) + H2O + 2 e⁻", "note": "GaH3⁺ has 1 stretched or broken Ga–H bond (2.17 Å). Without the long bond, its pieces are GaH2 (Hirshfeld charge +0.82) and H (Hirshfeld charge +0.18). So this value isn't comparable with an intact ion's.", "ωB97M-V": 10.7, "PBE0-D3(BJ)": 10.55, "r²SCAN-D4": 10.67, "B2GP-PLYP-D3(BJ)": 10.59, "CCSD(T)": 10.75}], "agreement": {"margin": 0.05, "all methods": {"on_each_member's_sign": {"agree": 4, "disagree": 0}, "on_each_pair's_order": {"agree": 6, "disagree": 0}}, "PBE0-D3(BJ) against ωB97M-V": {"on_each_member's_sign": {"agree": 4, "disagree": 0}, "on_each_pair's_order": {"agree": 6, "disagree": 0}, "mean_difference": 0.005, "mean_absolute_difference_as_percent_of_the_mean_size": 1.5, "mean_absolute_difference_in_changes_between_members_as_percent_of_their_mean_size": 7.2}, "r²SCAN-D4 against ωB97M-V": {"on_each_member's_sign": {"agree": 4, "disagree": 0}, "on_each_pair's_order": {"agree": 6, "disagree": 0}, "mean_difference": 0.12, "mean_absolute_difference_as_percent_of_the_mean_size": 2.0, "mean_absolute_difference_in_changes_between_members_as_percent_of_their_mean_size": 9.2}, "B2GP-PLYP-D3(BJ) against ωB97M-V": {"on_each_member's_sign": {"agree": 4, "disagree": 0}, "on_each_pair's_order": {"agree": 6, "disagree": 0}, "mean_difference": -0.0425, "mean_absolute_difference_as_percent_of_the_mean_size": 0.8, "mean_absolute_difference_in_changes_between_members_as_percent_of_their_mean_size": 3.7}, "CCSD(T) against ωB97M-V": {"on_each_member's_sign": {"agree": 4, "disagree": 0}, "on_each_pair's_order": {"agree": 6, "disagree": 0}, "mean_difference": 0.035, "mean_absolute_difference_as_percent_of_the_mean_size": 0.4, "mean_absolute_difference_in_changes_between_members_as_percent_of_their_mean_size": 0.8}}}, {"quantity": "the threshold at 0 K of dissociative attachment, with the electron on what remains, in eV", "methods_and_checks": ["A threshold is the least energy that an electron has to bring for the parts at rest, with no barrier or resonance calculated, and a negative one means that the step gives out energy. Single points in PySCF, in a triple-zeta basis with diffuse functions (quadruple zeta for CCSD(T)), on ωB97X-D3(BJ) structures, with a shared spin–orbit shift and, unless the value is vertical, zero-point energy. A member may never have been made. Each ion has the lowest form that any start reached. Other isomers weren't searched for, and may lie lower. Thresholds of attachment aren't checked against measurements."], "members": [{"member": "e⁻ + Ga(OH2) → Ga⁻ + H2O", "note": "One determinant may give only part of the spin–orbit lowering of the free Ga⁻, so thresholds that produce it may be too high.", "ωB97M-V": 0.0, "PBE0-D3(BJ)": -0.12, "r²SCAN-D4": -0.18, "B2GP-PLYP-D3(BJ)": 0.02, "CCSD(T)": -0.1}, {"member": "e⁻ + GaH(OH2) → GaH⁻ + H2O", "ωB97M-V": 0.21, "PBE0-D3(BJ)": 0.07, "r²SCAN-D4": 0.0, "B2GP-PLYP-D3(BJ)": 0.19, "CCSD(T)": 0.11}, {"member": "e⁻ + GaH2(OH2) → GaH2⁻ + H2O", "ωB97M-V": -0.81, "PBE0-D3(BJ)": -0.74, "r²SCAN-D4": -0.67, "B2GP-PLYP-D3(BJ)": -0.71, "CCSD(T)": -0.82}, {"member": "e⁻ + GaH3(OH2) → GaH3⁻ + H2O", "ωB97M-V": 0.21, "PBE0-D3(BJ)": 0.1, "r²SCAN-D4": 0.06, "B2GP-PLYP-D3(BJ)": 0.24, "CCSD(T)": 0.16}], "agreement": {"margin": 0.05, "all methods": {"on_each_member's_sign": {"agree": 2, "disagree": 0, "too_close_to_tell": 2}, "on_each_pair's_order": {"agree": 5, "disagree": 0, "too_close_to_tell": 1}}, "PBE0-D3(BJ) against ωB97M-V": {"on_each_member's_sign": {"agree": 3, "disagree": 0, "too_close_to_tell": 1}, "on_each_pair's_order": {"agree": 5, "disagree": 0, "too_close_to_tell": 1}, "mean_difference": -0.075, "mean_absolute_difference_as_percent_of_the_mean_size": 35.8, "mean_absolute_difference_in_changes_between_members_as_percent_of_their_mean_size": 19.6}, "r²SCAN-D4 against ωB97M-V": {"on_each_member's_sign": {"agree": 2, "disagree": 0, "too_close_to_tell": 2}, "on_each_pair's_order": {"agree": 5, "disagree": 0, "too_close_to_tell": 1}, "mean_difference": -0.1, "mean_absolute_difference_as_percent_of_the_mean_size": 55.3, "mean_absolute_difference_in_changes_between_members_as_percent_of_their_mean_size": 33.0}, "B2GP-PLYP-D3(BJ) against ωB97M-V": {"on_each_member's_sign": {"agree": 3, "disagree": 0, "too_close_to_tell": 1}, "on_each_pair's_order": {"agree": 5, "disagree": 0, "too_close_to_tell": 1}, "mean_difference": 0.0325, "mean_absolute_difference_as_percent_of_the_mean_size": 13.8, "mean_absolute_difference_in_changes_between_members_as_percent_of_their_mean_size": 11.3}, "CCSD(T) against ωB97M-V": {"on_each_member's_sign": {"agree": 3, "disagree": 0, "too_close_to_tell": 1}, "on_each_pair's_order": {"agree": 5, "disagree": 0, "too_close_to_tell": 1}, "mean_difference": -0.065, "mean_absolute_difference_as_percent_of_the_mean_size": 21.1, "mean_absolute_difference_in_changes_between_members_as_percent_of_their_mean_size": 9.8}}}]}